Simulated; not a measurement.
{"formula": "Ca2NiPt4Sn3", "space_group": "P-4m2", "property": "band gap", "method": {"name": "HSE06, without phonons or spin–orbit coupling", "program": "dft", "known_error": "In our tests HSE06 closed several narrow gaps, of up to 0.3 eV, and an optical one of 0.75 eV. A zero can also be false where the real crystal has a lower symmetry."}, "values": {"band_gap_eV": 0.0, "band_gap_with_spin_orbit_eV": null}, "structure": {"cell": {"a": 4.151, "c": 11.844}, "sites": [["Ca", "2g", 0, 0.5, 0.2277], ["Ni", "1a", 0, 0, 0], ["Pt", "1c", 0.5, 0.5, 0.5], ["Pt", "1d", 0, 0, 0.5], ["Pt", "2g", 0, 0.5, 0.861], ["Sn", "1b", 0.5, 0.5, 0], ["Sn", "2g", 0, 0.5, 0.6412]], "relaxed_in": "r²SCAN", "starting_structure": "a calculated one from the Alexandria database"}, "ground_state": {"method": "r²SCAN", "program": "dft", "energy_above_hull_meV_per_atom": 97, "band_gap_eV": 0.0, "band_gap_with_spin_orbit_eV": 0.0, "magnetic_order": "none"}, "notes_on_the_results": {"notes": ["HSE06 with spin–orbit coupling wasn't run, since so plain a metal would have no gap with it either."]}, "run_times": {"this_property": ["HSE06 single point with band energies (10 atoms, 147 k-points, bands at 9 k-points): 43 s on 16 vCPUs (Intel Xeon)."]}}